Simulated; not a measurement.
{"formula": "ZrTi2Ni3PdAs4", "space_group": "Pm", "property": "band gap", "method": {"name": "HSE06, without phonons or spin–orbit coupling", "program": "dft", "known_error": "In our tests HSE06 closed several narrow gaps, of up to 0.3 eV, and an optical one of 0.75 eV. A zero can also be false where the real crystal has a lower symmetry."}, "structure": {"cell": {"a": 6.363, "b": 3.734, "c": 7.238, "beta": 90.73}, "sites": [["Zr", "1a", 0, 0, 0], ["Ti", "1a", 0.4912, 0, 0.1287], ["Ti", "1b", 0.9324, 0.5, 0.6192], ["Ni", "1a", 0.0906, 0, 0.373], ["Ni", "1b", 0.3081, 0.5, 0.8742], ["Ni", "1b", 0.845, 0.5, 0.257], ["Pd", "1a", 0.6024, 0, 0.7365], ["As", "1a", 0.2143, 0, 0.6773], ["As", "1a", 0.7108, 0, 0.4158], ["As", "1b", 0.2271, 0.5, 0.2113], ["As", "1b", 0.6961, 0.5, 0.9489]], "relaxed_in": "r²SCAN", "starting_structure": "a calculated one from the Open Quantum Materials Database"}, "values": {"band_gap_eV": 0.0}, "ground_state": {"method": "r²SCAN", "program": "dft", "energy_above_hull_meV_per_atom": 35, "band_gap_eV": 0.0, "magnetic_order": "none"}, "notes_on_the_results": {"notes": ["The valence and conduction bands overlap, by at least 0.46 eV."]}, "run_times": {"this_property": ["HSE06 single point with band energies (11 atoms, 105 k-points, bands at 14 k-points): 52 s on 16 vCPUs (AMD EPYC)."]}}